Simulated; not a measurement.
{"formula": "RbCaAs", "space_group": "P4/nmm", "property": "spin–orbit splittings at the band edges", "method": {"name": "r²SCAN with spin–orbit coupling", "program": "dft", "known_error": "In our tests on 11 semiconductors with no atom heavier than tellurium, r²SCAN's split-off energies were typically 5% under the measured ones (in Carrier and Wei, arXiv:cond-mat/0403409), while its gaps are usually too narrow, and its spin splittings have had only one test against measurement (Sakano et al., arXiv:1205.3005)."}, "notes": ["The bands, and so the gap, were made self-consistent with spin–orbit coupling, with no atom moved.", "The crystal has an inversion, which with time reversal keeps every level twofold, so no band's spins are split.", "The remaining notes are on the crystal's structure and ground state.", "The gap in r²SCAN+rVV10 is typically 20 to 30% too narrow, by our tests."], "values": {"r²SCAN_gap_without_the_coupling_eV": 1.92, "r²SCAN_gap_with_the_coupling_eV": 1.91, "valence_top_at": "M", "conduction_bottom_at": "Γ", "valence_spin_splitting_meV": 0, "valence_spin_splitting_coefficient_α_eV_Å": 0, "conduction_spin_splitting_meV": 0, "conduction_spin_splitting_coefficient_α_eV_Å": 0}, "structure": {"origin_choice": 2, "cell": {"a": 5.114, "c": 7.887}, "sites": [["Rb", "2c", 0.25, 0.25, 0.3733], ["Ca", "2a", 0.75, 0.25, 0], ["As", "2c", 0.25, 0.25, 0.8135]], "relaxed_in": "r²SCAN+rVV10", "starting_structure": "a calculated one from the Materials Project"}, "ground_state": {"method": "r²SCAN+rVV10", "program": "dft", "energy_above_hull_meV_per_atom": 0, "magnetic_order": "none"}, "notes_on_the_results": {"notes": ["Without the coupling, neither edge is a threefold level that lies clear of the other bands, so no split-off energy is given."]}, "run_times": {"this_property": ["r²SCAN single point, 2 runs (6 atoms): 6 s (75 k-points) and 7 s (192 k-points) on 4 vCPUs (AMD EPYC).", "r²SCAN single point with band energies, 2 runs (6 atoms, 75 k-points): 5 s (bands at 6 k-points) and 10 s (bands at 39 k-points) on 4 vCPUs (AMD EPYC).", "r²SCAN+SOC single point with band energies (6 atoms, 75 k-points, with a search for the band edges over many further k-points): 7 s on 16 vCPUs (AMD EPYC).", "Together these used 3.7 vCPU-minutes."]}}